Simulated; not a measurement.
{"material": "monolayer antimonene on NbS₂", "family": "contacts to monolayer semiconductors", "design": {"channel": "antimonene", "contact": "NbS2", "face": null}, "system": "monolayer antimonene on NbS₂", "channel": "antimonene", "contact": "NbS₂", "contact_structure": "2H", "contact_face": "(0001)", "method": "One unstrained sheet on a slab of the contact, relaxed in r²SCAN+rVV10 by our DFT code, with 0.1 eV of Gaussian smearing, from a structure that the learned potential PET-MAD had chosen and relaxed. The free sheet's HSE06 band edges, with spin–orbit shifts from r²SCAN in VASP, are placed by the electrostatic potential at the sheet's innermost atoms. The values are the cells' weighted mean.", "check_against_measurements": {"summary": "Against published spectra of 18 monolayers on clean conductors (such as those of Bruix et al.), hole barriers were 0.20 eV off (root mean square, and 0.64 at worst), and the change from one channel to another 0.13 eV off, while three monolayer transistors' electron barriers (Xing et al. and Liu et al.) were 0.16 to 0.63 eV under the calculated ones. The change from one contact to another is much less sure: in those spectra it was 0.23 eV off, no better than predicting no change (0.20), and in devices, mostly of thicker flakes that were calculated as one sheet, it was 0.34 eV off against 0.42, a gain that rests on one laboratory's series, with only 5 of 14 large calculated changes measured at half their size or more. One more measured contact gave no result, as its relaxation didn't settle. A later comparison, with one spectrum each of MoSSe, WSSe, PtTe₂, phosphorene, arsenene and PbI₂ (such as that of Sakano et al.), was worse: their hole barriers were 0.38 eV off (0.73 for phosphorene), and a change of channel 0.41 eV, against 0.73 for predicting none. Beyond those, only the dichalcogenides of Mo and W, PtSe₂, InSe and GaSe were compared. The other properties, the metallic compounds and most of the other contacts weren't.", "properties": {"electron barrier": {"bar": "missed, with an error of 0.23 eV in a change of contact in spectra, against 0.20 for predicting no change, though it met the bar in devices and, over all the spectra, for a change of channel", "least_change_taken_as_resolved": "0.45 eV"}, "hole barrier": {"bar": "missed, with an error of 0.23 eV in a change of contact in spectra, against 0.20 for predicting no change, though it met the bar in devices and, over all the spectra, for a change of channel", "least_change_taken_as_resolved": "0.45 eV"}}, "failed": {"a barrier's change between two contacts, against spectra": "an error in a change of 0.23 eV, against a bar of 0.40 and 0.20 for predicting no change, though it beat that against devices"}}, "limits": "This is an ideal, clean and static contact to an undoped sheet, unlike a metal that is evaporated straight onto one. The free sheet's edges are moved rigidly, which leaves out the contact's screening of the gap and the mixing of their states. Barriers read from transistors can be far lower. Only pure Fe, Co and Ni have spin, and no charge density wave is looked for, though a contact's free top layer can relax into one. The sheet can shift one thin slab's work function by up to about 0.3 eV.", "definitions": "The electron barrier is the sheet's conduction edge less the Fermi level, and the hole barrier the Fermi level less its valence edge. The spacing is between the two facing planes of atoms. The work of separation parts the two without letting either relax.", "free_sheet": {"structure": "buckled honeycomb", "lattice_A": [4.071, 4.071], "ionisation_energy_eV": 4.9, "electron_affinity_eV": 3.431}, "values": {"electron_barrier_eV": 1.466, "hole_barrier_eV": 0.003, "work_function_of_slab_underside_eV": 6.252, "vacuum_level_change_on_adding_sheet_eV": -1.336, "rigid_work_of_separation_J_per_m2": 0.371, "spacing_between_outer_planes_A": 3.035}, "cells": [{"contact_thickness": "2 layers", "contact_strains": [0.0295, -0.0375], "area_A2": 200.9, "weight": 1, "values": {"electron_barrier_eV": 1.466, "hole_barrier_eV": 0.003, "work_function_of_slab_underside_eV": 6.252, "vacuum_level_change_on_adding_sheet_eV": -1.336, "rigid_work_of_separation_J_per_m2": 0.371, "spacing_between_outer_planes_A": 3.035}, "largest_force_eV_per_A": 0.039, "structure_from_learned_potential": {"cell_A": [[-12.212, -7.051, 0.0], [4.071, -14.101, 0.0], [0.0, 0.0, 28.04]], "symbols": ["Sb", "Sb", "Sb", "Sb", "Sb", "Sb", "Sb", "Sb", "Sb", "Sb", "Sb", "Sb", "Sb", "Sb", "Sb", "Sb", "Sb", "Sb", "Sb", "Sb", "Sb", "Sb", "Sb", "Sb", "Sb", "Sb", "Sb", "Sb", "S", "S", "S", "S", "S", "S", "S", "S", "S", "S", "S", "S", "S", "S", "S", "S", "S", "S", "S", "S", "S", "Nb", "Nb", "Nb", "Nb", "Nb", "Nb", "Nb", "Nb", "Nb", "Nb", "Nb", "Nb", "Nb", "Nb", "Nb", "Nb", "Nb", "Nb", "Nb", "Nb", "Nb", "S", "S", "S", "S", "S", "S", "S", "S", "S", "S", "S", "S", "S", "S", "S", "S", "S", "S", "S", "S", "S", "S", "S", "S", "S", "S", "S", "S", "S", "S", "S", "S", "S", "S", "S", "S", "S", "S", "S", "S", "S", "S", "Nb", "Nb", "Nb", "Nb", "Nb", "Nb", "Nb", "Nb", "Nb", "Nb", "Nb", "Nb", "Nb", "Nb", "Nb", "Nb", "Nb", "Nb", "Nb", "Nb", "Nb", "S", "S", "S", "S", "S", "S", "S", "S", "S", "S", "S", "S", "S", "S", "S", "S", "S", "S", "S", "S", "S"], "positions_A": [[-12.824, -27.928, 19.263], [-10.824, -26.703, 20.943], [-14.867, -24.328, 19.293], [-12.847, -23.181, 21.009], [-16.933, -20.855, 19.331], [-14.925, -19.676, 21.04], [-10.854, -24.347, 19.282], [-8.818, -23.187, 20.958], [-12.904, -20.828, 19.341], [-10.89, -19.633, 21.021], [-14.91, -17.361, 19.319], [-12.927, -16.11, 20.996], [-6.819, -24.413, 19.275], [-4.75, -23.262, 20.918], [-8.89, -20.82, 19.309], [-6.801, -19.659, 20.918], [-10.887, -17.295, 19.339], [-8.842, -16.135, 21.003], [-12.876, -13.799, 19.273], [-10.869, -12.638, 20.983], [-4.74, -20.871, 19.3], [-2.655, -19.675, 20.897], [-6.786, -17.265, 19.318], [-4.705, -16.162, 20.988], [-8.825, -13.802, 19.316], [-6.775, -12.68, 21.011], [-6.764, -10.36, 19.292], [-4.749, -9.121, 20.948], [0.161, 0.055, 16.231], [-4.379, -3.295, 16.339], [-1.029, -2.936, 16.338], [-8.819, -6.641, 16.145], [-5.575, -6.291, 16.25], [-2.249, -5.955, 16.376], [1.088, -5.624, 16.395], [-9.946, -9.629, 16.266], [-6.704, -9.283, 16.272], [-3.42, -8.97, 16.37], [-0.086, -8.672, 16.417], [-7.837, -12.336, 16.373], [-4.561, -12.006, 16.399], [-1.24, -11.7, 16.418], [2.088, -11.396, 16.344], [-8.988, -15.418, 16.379], [-5.718, -15.082, 16.358], [-2.426, -14.735, 16.39], [0.919, -14.391, 16.363], [-6.854, -18.122, 16.235], [-3.612, -17.766, 16.249], [0.456, -1.857, 14.709], [-4.003, -5.184, 14.763], [-0.706, -4.864, 14.817], [-8.457, -8.558, 14.651], [-5.155, -8.202, 14.734], [-1.864, -7.873, 14.839], [1.426, -7.545, 14.852], [-9.624, -11.579, 14.791], [-6.327, -11.23, 14.794], [-3.028, -10.894, 14.846], [0.267, -10.57, 14.845], [-7.5, -14.253, 14.822], [-4.205, -13.912, 14.83], [-0.903, -13.592, 14.836], [2.392, -13.266, 14.749], [-8.662, -17.281, 14.762], [-5.375, -16.928, 14.714], [-2.076, -16.598, 14.764], [-2.844, -2.181, 14.788], [-6.534, -19.968, 14.616], [-7.299, -5.512, 14.63], [0.062, 0.03, 13.136], [-4.358, -3.292, 13.221], [-1.085, -3.006, 13.22], [-8.806, -6.667, 13.073], [-5.473, -6.324, 13.154], [-2.2, -6.007, 13.257], [1.068, -5.676, 13.27], [-9.985, -9.73, 13.162], [-6.638, -9.371, 13.173], [-3.336, -9.023, 13.256], [-0.078, -8.677, 13.297], [-7.837, -12.369, 13.252], [-4.524, -12.018, 13.276], [-1.247, -11.692, 13.296], [2.015, -11.35, 13.234], [-9.021, -15.358, 13.26], [-5.722, -14.993, 13.237], [-2.426, -14.678, 13.263], [0.846, -14.389, 13.243], [-6.9, -18.028, 13.141], [-3.58, -17.682, 13.148], [-10.403, -7.834, 10.122], [-2.649, -4.141, 10.122], [0.646, -3.805, 10.122], [-7.107, -7.498, 10.122], [-3.812, -7.162, 10.122], [-0.517, -6.827, 10.122], [-9.434, -13.542, 10.122], [-8.27, -10.52, 10.122], [-4.975, -10.184, 10.122], [-1.68, -9.848, 10.122], [1.615, -9.513, 10.122], [-6.138, -13.206, 10.122], [-2.843, -12.87, 10.122], [0.452, -12.534, 10.122], [-8.464, -19.249, 10.122], [-7.301, -16.227, 10.122], [-4.006, -15.892, 10.122], [-0.711, -15.556, 10.122], [-1.486, -1.119, 10.122], [-5.169, -18.913, 10.122], [-5.944, -4.476, 10.122], [0.323, -1.902, 8.566], [-4.135, -5.26, 8.566], [-0.84, -4.924, 8.566], [-8.594, -8.617, 8.566], [-5.298, -8.282, 8.566], [-2.003, -7.946, 8.566], [1.292, -7.61, 8.566], [-9.757, -11.639, 8.566], [-6.461, -11.303, 8.566], [-3.166, -10.968, 8.566], [0.129, -10.632, 8.566], [-7.624, -14.325, 8.566], [-4.329, -13.989, 8.566], [-1.034, -13.653, 8.566], [2.262, -13.318, 8.566], [-8.787, -17.346, 8.566], [-5.492, -17.011, 8.566], [-2.197, -16.675, 8.566], [-2.972, -2.238, 8.566], [-6.655, -20.032, 8.566], [-7.43, -5.596, 8.566], [-10.403, -7.834, 7.0], [-2.649, -4.141, 7.0], [0.646, -3.805, 7.0], [-7.107, -7.498, 7.0], [-3.812, -7.162, 7.0], [-0.517, -6.827, 7.0], [-9.434, -13.542, 7.0], [-8.27, -10.52, 7.0], [-4.975, -10.184, 7.0], [-1.68, -9.848, 7.0], [1.615, -9.513, 7.0], [-6.138, -13.206, 7.0], [-2.843, -12.87, 7.0], [0.452, -12.534, 7.0], [-8.464, -19.249, 7.0], [-7.301, -16.227, 7.0], [-4.006, -15.892, 7.0], [-0.711, -15.556, 7.0], [-1.486, -1.119, 7.0], [-5.169, -18.913, 7.0], [-5.944, -4.476, 7.0]]}, "structure_after_dft": {"cell_A": [[-12.212, -7.051, 0.0], [4.071, -14.101, 0.0], [0.0, 0.0, 28.04]], "symbols": ["Sb", "Sb", "Sb", "Sb", "Sb", "Sb", "Sb", "Sb", "Sb", "Sb", "Sb", "Sb", "Sb", "Sb", "Sb", "Sb", "Sb", "Sb", "Sb", "Sb", "Sb", "Sb", "Sb", "Sb", "Sb", "Sb", "Sb", "Sb", "S", "S", "S", "S", "S", "S", "S", "S", "S", "S", "S", "S", "S", "S", "S", "S", "S", "S", "S", "S", "S", "Nb", "Nb", "Nb", "Nb", "Nb", "Nb", "Nb", "Nb", "Nb", "Nb", "Nb", "Nb", "Nb", "Nb", "Nb", "Nb", "Nb", "Nb", "Nb", "Nb", "Nb", "S", "S", "S", "S", "S", "S", "S", "S", "S", "S", "S", "S", "S", "S", "S", "S", "S", "S", "S", "S", "S", "S", "S", "S", "S", "S", "S", "S", "S", "S", "S", "S", "S", "S", "S", "S", "S", "S", "S", "S", "S", "S", "Nb", "Nb", "Nb", "Nb", "Nb", "Nb", "Nb", "Nb", "Nb", "Nb", "Nb", "Nb", "Nb", "Nb", "Nb", "Nb", "Nb", "Nb", "Nb", "Nb", "Nb", "S", "S", "S", "S", "S", "S", "S", "S", "S", "S", "S", "S", "S", "S", "S", "S", "S", "S", "S", "S", "S"], "positions_A": [[-12.691, -27.968, 19.18], [-10.838, -26.725, 20.987], [-14.825, -24.213, 19.214], [-12.85, -23.189, 21.032], [-16.915, -20.83, 19.399], [-14.92, -19.684, 21.102], [-10.866, -24.378, 19.356], [-8.799, -23.155, 20.896], [-12.905, -20.821, 19.426], [-10.869, -19.628, 21.037], [-14.848, -17.389, 19.396], [-12.911, -16.132, 21.083], [-6.912, -24.501, 19.213], [-4.742, -23.242, 20.55], [-9.02, -20.849, 19.207], [-6.806, -19.652, 20.526], [-10.894, -17.277, 19.415], [-8.827, -16.136, 21.019], [-12.86, -13.822, 19.398], [-10.861, -12.61, 21.038], [-4.732, -20.857, 18.978], [-2.65, -19.682, 20.534], [-6.821, -17.131, 19.218], [-4.703, -16.197, 20.914], [-8.843, -13.788, 19.394], [-6.78, -12.67, 21.025], [-6.672, -10.45, 19.211], [-4.755, -9.122, 20.87], [0.165, 0.008, 16.189], [-4.383, -3.315, 16.296], [-1.029, -2.957, 16.277], [-8.796, -6.685, 16.076], [-5.544, -6.34, 16.176], [-2.247, -6.0, 16.28], [1.096, -5.672, 16.281], [-9.936, -9.674, 16.237], [-6.679, -9.326, 16.201], [-3.413, -9.0, 16.29], [-0.099, -8.71, 16.351], [-7.823, -12.392, 16.266], [-4.547, -12.047, 16.259], [-1.252, -11.742, 16.284], [2.056, -11.427, 16.269], [-8.983, -15.442, 16.292], [-5.708, -15.106, 16.298], [-2.413, -14.759, 16.286], [0.935, -14.42, 16.268], [-6.865, -18.136, 16.181], [-3.614, -17.789, 16.215], [0.498, -1.902, 14.652], [-4.011, -5.144, 14.688], [-0.727, -4.857, 14.739], [-8.448, -8.645, 14.602], [-5.127, -8.256, 14.641], [-1.851, -7.924, 14.745], [1.405, -7.632, 14.759], [-9.606, -11.561, 14.708], [-6.336, -11.239, 14.687], [-3.019, -10.876, 14.726], [0.276, -10.551, 14.749], [-7.468, -14.311, 14.726], [-4.226, -13.987, 14.72], [-0.881, -13.655, 14.73], [2.427, -13.282, 14.678], [-8.683, -17.314, 14.694], [-5.362, -16.934, 14.656], [-2.077, -16.642, 14.694], [-2.854, -2.256, 14.721], [-6.556, -19.98, 14.592], [-7.258, -5.49, 14.593], [0.091, -0.016, 13.083], [-4.368, -3.303, 13.12], [-1.076, -3.008, 13.144], [-8.792, -6.692, 13.076], [-5.48, -6.354, 13.097], [-2.216, -6.032, 13.188], [1.066, -5.706, 13.214], [-9.98, -9.748, 13.074], [-6.639, -9.383, 13.081], [-3.338, -9.032, 13.131], [-0.09, -8.706, 13.168], [-7.846, -12.419, 13.169], [-4.519, -12.059, 13.184], [-1.247, -11.736, 13.206], [2.005, -11.393, 13.154], [-9.019, -15.398, 13.174], [-5.726, -15.045, 13.12], [-2.413, -14.722, 13.168], [0.888, -14.424, 13.166], [-6.899, -18.066, 13.096], [-3.6, -17.716, 13.083], [-10.403, -7.834, 10.225], [-2.649, -4.141, 10.225], [0.646, -3.805, 10.225], [-7.107, -7.498, 10.225], [-3.812, -7.162, 10.225], [-0.517, -6.827, 10.225], [-9.434, -13.542, 10.225], [-8.27, -10.52, 10.225], [-4.975, -10.184, 10.225], [-1.68, -9.848, 10.225], [1.615, -9.513, 10.225], [-6.138, -13.206, 10.225], [-2.843, -12.87, 10.225], [0.452, -12.534, 10.225], [-8.464, -19.249, 10.225], [-7.301, -16.227, 10.225], [-4.006, -15.892, 10.225], [-0.711, -15.556, 10.225], [-1.486, -1.119, 10.225], [-5.169, -18.913, 10.225], [-5.944, -4.476, 10.225], [0.323, -1.902, 8.671], [-4.135, -5.26, 8.671], [-0.84, -4.924, 8.671], [-8.594, -8.617, 8.671], [-5.298, -8.282, 8.671], [-2.003, -7.946, 8.671], [1.292, -7.61, 8.671], [-9.757, -11.639, 8.671], [-6.461, -11.303, 8.671], [-3.166, -10.968, 8.671], [0.129, -10.632, 8.671], [-7.624, -14.325, 8.671], [-4.329, -13.989, 8.671], [-1.034, -13.653, 8.671], [2.262, -13.318, 8.671], [-8.787, -17.346, 8.671], [-5.492, -17.011, 8.671], [-2.197, -16.675, 8.671], [-2.972, -2.238, 8.671], [-6.655, -20.032, 8.671], [-7.43, -5.596, 8.671], [-10.403, -7.834, 7.105], [-2.649, -4.141, 7.105], [0.646, -3.805, 7.105], [-7.107, -7.498, 7.105], [-3.812, -7.162, 7.105], [-0.517, -6.827, 7.105], [-9.434, -13.542, 7.105], [-8.27, -10.52, 7.105], [-4.975, -10.184, 7.105], [-1.68, -9.848, 7.105], [1.615, -9.513, 7.105], [-6.138, -13.206, 7.105], [-2.843, -12.87, 7.105], [0.452, -12.534, 7.105], [-8.464, -19.249, 7.105], [-7.301, -16.227, 7.105], [-4.006, -15.892, 7.105], [-0.711, -15.556, 7.105], [-1.486, -1.119, 7.105], [-5.169, -18.913, 7.105], [-5.944, -4.476, 7.105]]}}], "notes_on_the_results": {"notes": ["the contact's top layer has distorted, by up to 0.18 Å, as in a charge density wave that fits this cell or by the sheet's pull, while the slab's bottom was held flat, so the barriers and the step in the vacuum level include any change that this makes in the contact"]}, "run_times": ["starting structure from the learned potential PET-MAD (154 atoms): 71 s on 16 vCPUs (AMD EPYC).", "r²SCAN+rVV10 relaxation in our DFT code (154 atoms): 1,392 s on 60 vCPUs (AMD EPYC).", "r²SCAN+rVV10 single point in our DFT code (154 atoms): 165 s on 60 vCPUs (AMD EPYC).", "r²SCAN+rVV10 single points on the whole and its two parts in our DFT code (154 atoms): 262 s on 60 vCPUs (AMD EPYC)."]}